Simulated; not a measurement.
{"formula": "Ag5Co2F12", "space_group": "C2/m", "property": "phonon spectrum", "method": {"name": "harmonic phonons by finite displacements in r²SCAN+U", "program": "Our DFT code for the forces and phonopy 4.13 for the interpolation, with our own scripts for the force constants and sums", "known_error": "In our tests of r²SCAN, 11 of 136 crystals with a measured structure had an imaginary mode, and in 7 crystals whose lowest mode was at 20i to 73i cm⁻¹, VASP's lay within 9 cm⁻¹ of it."}, "notes": ["The force constants are from frozen waves at 6 distinct wavevectors, on a superlattice that is at least 12 Å across.", "The zone's boundary is listed only where a wave doubles the cell.", "The dispersion's lines are in the reciprocal axes of the conventional cell, and run from Γ up to the wave that doubles the primitive cell. A point with * is interpolated, which is least sure for the lowest branches, and can make a real mode imaginary. Without the LO–TO splitting, its longitudinal modes may be too low at ζ = 0, and any interpolated point is less sure.", "A negative frequency is an imaginary one.", "Wavevectors q are in the reciprocal axes of the conventional cell.", "The remaining notes are on the crystal's structure and ground state.", "r²SCAN+U can choose the wrong magnetic order, or give one to a crystal that really has none."], "caution": "Some of these results are doubtful; see the notes after them.", "structure": {"cell": {"a": 12.495, "b": 6.1, "c": 7.482, "beta": 108.69}, "sites": [["Ag", "2a", 0, 0, 0], ["Ag", "4i", 0.2948, 0, 0.106], ["Ag", "4i", 0.3007, 0, 0.6908], ["Co", "4h", 0, 0.2487, 0.5], ["F", "4i", -0.0063, 0, 0.3292], ["F", "4i", 0.5037, 0, 0.6759], ["F", "8j", 0.1345, 0.2344, 0.0663], ["F", "8j", 0.1549, 0.2637, 0.5726]], "relaxed_in": "r²SCAN+U (U = 2.3 eV on Co)", "starting_structure": "a calculated one from the Alexandria database"}, "values": {"has_imaginary_modes": null, "most_imaginary_frequency_cm-1": null, "most_imaginary_at": null, "highest_frequency_cm-1": null, "optical_frequencies_at_gamma_cm-1": null, "frequencies_at_zone_boundary_cm-1": null, "dispersion_cm-1": null, "density_of_states": null, "mean_frequency_cm-1": null, "zero_point_energy_meV_per_atom": null, "vibrational_entropy_J_per_K_mol_atoms": null, "isochoric_heat_capacity_J_per_K_mol_atoms": null}, "ground_state": {"method": "r²SCAN+U", "program": "our DFT code", "energy_above_hull_meV_per_atom": 21, "magnetic_order": "antiferromagnetic"}, "notes_on_the_results": {"notes": ["With so small a gap the electrons are smeared by 0.15 eV, as a metal's are, which can put some of them across it.", "The band gap in r²SCAN+U is too small for Born charges, so the LO–TO splitting is left out near Γ, and the top of each band of modes may be too low. So may the highest frequency, and any gap between the bands may be too wide or not be real.", "There are imaginary modes at 6 of the 6 wavevectors that were calculated. The lowest calculated mode is 745i cm⁻¹ at q = (0, 0, 1/2). It has 100% of its kinetic energy on F. F moves furthest. So the crystal, as calculated, would distort at 0 K. But the noise in the force constants is put at 1.19 eV/Å², far above the usual. With a Hubbard U that can mean that the slightest shifts rearrange the electrons, so that the forces aren't proportional to them. The size of that frequency then means little.", "The sums over the modes don't count as values, since they need every mode to be real. With every imaginary mode, which is 3.3% of all, taken as a real one of the same size, the sums over the zone give a mean frequency of 213 cm⁻¹, a zero-point energy of 39.6 meV per atom, and at 298 K an entropy of 32.3 and a heat capacity of 22.3 J/(K·mol of atoms). The lowest gap in the spectrum runs from 234 to 255 cm⁻¹.", "With a Hubbard U, so large an imaginary mode, beside unusually noisy force constants, probably means that the electrons' calculated state is itself unstable, or nearly so, to an order of charges or orbitals that its cell or symmetry leaves out. It then doesn't show that the real crystal distorts. So none of its frequencies counts as a value.", "The forces are those of its calculated antiferromagnetic order at 0 K.", "The remaining notes are on the crystal's structure and ground state.", "The crystal has moments on Ag, which has no U, and in our tests on such compounds so narrow a gap in r²SCAN+U was typically a seventh of HSE06's."]}, "run_times": {"this_property": ["Our DFT code, r²SCAN+U single point, 150 runs (spin-polarised): from 2.1 min (38 atoms, 96 k-points) to 20 min (76 atoms, 48 k-points) on 16 vCPUs (AMD EPYC), summing to 25 h.", "phonopy, phonon spectrum and thermal properties from given force constants (19 atoms): 3 s on 4 vCPUs (AMD EPYC).", "phonopy, phonon density of states from given force constants (19 atoms): 2 s on 4 vCPUs (AMD EPYC).", "phonopy, phonon dispersion from given force constants (19 atoms): 1 s on 4 vCPUs (AMD EPYC).", "Together these used 404 vCPU-hours."]}}